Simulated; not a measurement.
{"formula": "Ca3Ag8Au", "space_group": "R3m", "property": "Bader charges", "method": {"name": "r²SCAN, with Bader's analysis of the density", "program": "our DFT code", "known_error": "In our tests on over 100 crystals, our DFT code's and VASP's mean charges of an element differed by 0.01 e in the median, and by about 0.3 e at most, in perchlorates, where our DFT code's match a calculation with all the electrons."}, "notes": ["Sites are numbered by element in the order of the structure's list, and are given only where an element's atoms differ by 0.05 e or more.", "A Bader charge is not an oxidation state: in a salt it's usually smaller, and in an alloy it also counts how the atoms share the space.", "Our own script averages the atoms' charges, and gives any maximum of the density on a bond between two like atoms of a non-metal or metalloid to those atoms.", "Electrons between the atoms, as in an electride, count as an atom's unless the density has a maximum there.", "The values leave out spin–orbit coupling."], "values": {"mean_charges_e": {"Ca": 1.39, "Ag": -0.43, "Au": -0.75}, "charges_of_unlike_sites_e": {"Ca1": 1.42, "Ca2": 1.37, "Ca3": 1.38, "Ag1": -0.21, "Ag2": -0.62, "Ag3": -0.46, "Ag4": -0.4}, "mean_basin_volumes_Å3": {"Ca": 14.7, "Ag": 22.3, "Au": 27.9}}, "structure": {"cell": {"a": 5.6, "c": 27.651}, "sites": [["Ca", "3a", 0, 0, 0], ["Ca", "3a", 0, 0, 0.1307], ["Ca", "3a", 0, 0, 0.5216], ["Ag", "3a", 0, 0, 0.32], ["Ag", "3a", 0, 0, 0.8202], ["Ag", "9b", 0.1667, 0.8333, 0.403], ["Ag", "9b", 0.1679, 0.8321, 0.9037], ["Au", "3a", 0, 0, 0.6382]], "relaxed_in": "r²SCAN", "starting_structure": "a calculated one from the Alexandria database"}, "ground_state": {"method": "r²SCAN", "program": "our DFT code", "energy_above_hull_meV_per_atom": 70, "magnetic_order": "none"}, "run_times": {"this_property": ["Our DFT code, r²SCAN single point with Bader charges (12 atoms, 392 k-points): 89 s on 4 vCPUs (Intel Xeon)."]}}